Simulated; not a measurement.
{"formula": "Ag(HF2)F2", "space_group": "Cmcm", "property": "relaxed structure and formation energy", "method": {"name": "r²SCAN+rVV10", "program": "dft", "known_error": "On molecular and organic crystals with hydrogen in our tests, none with a Hubbard U, it put 14 formation energies 0.1 eV per atom below their measured enthalpies, and made volumes 5% too small, on average. Its competing phases and elements may have used any of our builds. Put on one zero, their energies agreed within 0.13 meV per atom in nine of ten, but about one magnetic run in fifty ended in another state."}, "notes": ["A learned potential took the relaxation's first steps, and DFT finished it. No distortion of lower symmetry was looked for, except any that an order of spins or orbitals brings, so the crystal may be unstable against one.", "The hull is built from a list of measured and predicted phases of these elements, in the same method. Most of those were relaxed by a learned potential and then loosely by DFT, which in a few left the potential's cell as it was.", "In our tests the cohesive energies of 22 transition metals missed by 0.4 eV per atom on average, and a compound carries its elements' errors in proportion.", "A label such as F1 counts that element's sites, in the structure's order.", "The formation energy is relative to fcc Ag, H₂ molecules and F₂ molecules.", "Our list of phases has no other structure of this formula, so none was compared.", "In our tests on oxides and fluorides of Cu or Ag that is beyond divalent, the gap in r²SCAN+rVV10 was typically 45 to 65% narrower than HSE06's, which may itself be too wide."], "structure": {"cell": {"a": 5.06, "b": 11.479, "c": 4.921}, "sites": [["Ag", "4c", 0, 0.1845, 0.25], ["H", "4c", 0, 0.5715, 0.25], ["F", "8g", 0.2249, 0.5609, 0.25], ["F", "8g", 0.2438, 0.8041, 0.25]], "relaxed_in": "r²SCAN+rVV10", "before_relaxation": {"source": "a calculated one from the Alexandria database", "space_group": "C2/c", "cell": {"a": 5.159, "b": 12.539, "c": 5.195, "beta": 95.18}, "sites": [["Ag", "4e", 0, 0.1855, 0.25], ["H", "4e", 0, 0.5803, 0.25], ["F", "8f", 0.2231, 0.4303, 0.7494], ["F", "8f", 0.2433, 0.2027, 0.7466]]}}, "values": {"formation_energy_eV_per_atom": -1.296, "energy_above_hull_meV_per_atom": 48, "cohesive_energy_eV_per_atom": 2.8, "band_gap_eV": 1.41, "gap_is_direct": true, "least_direct_gap_eV": 1.41, "density_g_per_cm3": 4.3, "volume_Å3_per_atom": 11.91, "magnetic_order": "none", "dimensions_of_bonding": 1, "is_polar": false, "nearest_neighbours_Å": {"H–F": 1.14, "Ag–F": 1.89}, "neighbours": {"Ag": "4 F (2 at 1.89 and 2 at 1.99 Å) [AgF₄ square]", "H": "2 F at 1.14 Å (168° apart)", "F1": "1 H at 1.14 Å and 1 Ag at 1.99 Å", "F2": "1 Ag at 1.89 Å"}, "shortest_distances_of_other_pairs_Å": {"Ag–Ag": 3.84}, "lowest_mixture_of_other_formulas": [{"formula": "AgF3", "space_group": "P6_122", "share_of_atoms": 0.667, "formation_energy_eV_per_atom": -1.177, "structure_is_from": "the Materials Project"}, {"formula": "HF", "space_group": "Cmc2_1", "share_of_atoms": 0.333, "formation_energy_eV_per_atom": -1.678, "structure_is_from": "our own calculations"}], "energy_above_that_mixture_meV_per_atom": 48}, "notes_on_the_results": {"notes": ["The crystal's relaxation began in space group C2/c with 12 atoms in the primitive cell, and ended within 0.03 Å of the higher symmetry of space group Cmcm.", "The strongest bonds, judged by their lengths, form chains, and the shortest contact between those is Ag–F at 2.76 Å.", "No moments survive from a start with parallel spins.", "The band gap is direct, at the zone-boundary point k = (0.5, 0.5, 0.5). The conduction bands are as low at a point near k = (0.49, 0, 0.43), to within 0.01 eV. Here k is in the reciprocal axes of the conventional cell."]}, "run_times": {"relaxation_and_ground_state": ["The learned potential PET-MAD, first guess at the structure, which DFT may not use (12 atoms): 38 s on 4 vCPUs (AMD EPYC).", "r²SCAN+rVV10 single point (12 atoms, 60 k-points, spin-polarised): 13 s on 4 vCPUs (Intel Xeon).", "r²SCAN+rVV10 relaxation, 3 runs (12 atoms): from 7 s (64 k-points, 2 steps) to 11 s (60 k-points, 9 steps) on 16 vCPUs (Intel Xeon), summing to 27 s.", "r²SCAN+rVV10 single point with band energies (12 atoms, 64 k-points, bands at 131 k-points): 5 s on 16 vCPUs (AMD EPYC).", "r²SCAN+rVV10 single point with band energies, 2 runs (12 atoms, 64 k-points): 10 s (bands at 22 k-points) and 10 s (bands at 17 k-points) on 4 vCPUs (Intel Xeon).", "Together these used 13 vCPU-minutes."]}}